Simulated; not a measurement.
{"subject": "Diffusion of Au along the Σ5 (210)[001] symmetric tilt boundary of Ir (fcc)", "series": ["Solutes and the host's own atoms diffusing along the Σ5 (210)[001] symmetric tilt boundary of Ir (fcc), in which the moving element changes", "Diffusion of Au along grain boundaries of Ir (fcc), in which the boundary changes", "Diffusion of Au along the Σ5 (210)[001] symmetric tilt boundary of metals, in which the host changes"], "method": "Plane-wave PAW r²SCAN, at a cutoff of 570 eV, with no spin–orbit coupling, zero-point energy, tunnelling or entropy. The periodic cell has 150 sites and one defect, 8.6 Å from its images. Its size is fixed, as are the atoms at its second boundary, 13.3 Å away. The perfect crystal's cell has 108 sites, and meshes that are about as dense. A learned potential proposed the defect's forms and the hops between them, some of several atoms at once, within about 4.5 Å of the boundary. An optimiser of ours then relaxed on r²SCAN's forces the forms that might be lowest, and the forms and saddles of the lowest routes, aiming at 0.03 eV/Å, on 5 k-points and with a Gaussian smearing of 0.25 eV. Those runs had no spin. It passed by those of the host's hops that the potential, corrected by the case's DFT results, put about 0.3 eV or more under their route's top. Hops in which atoms pass from site to site in a ring round the cell were left out. Each relaxed hop was traced from end to end, in steps that move no atom by more than about 1 Å, so a short one may have no points but its ends and its top. No frequencies were calculated. Each energy is a single point on 25 k-points, with a search for lower electronic states, extrapolated from a smearing of 0.15 eV. There the program solves a few k-points and interpolates to the rest, and the search's trials take a coarser mesh. The other methods are such single points on r²SCAN's deciding structures, on 25 k-points, scaled to their own volume of Ir: PBEsol (330 eV, lengths × 0.9959) and RPBE (330 eV, lengths × 1.011). Lengths, charges and moments are r²SCAN's. A route is a chain of hops that carries Au on without end, at least partly along the named direction, and its migration barrier is its highest point over that defect's lowest form. A guest and its vacancy or extra atom travel together, within about half the cell's width, so routes on which they part are left out. Each activation energy counts from the lowest state in its own cell, so where the boundary binds the mover it can have a higher one than the crystal and still carry more. An activation energy adds the cost of forming that defect from the lowest state of Au in the same cell, with the host's atoms taken from or given to the perfect crystal.", "known_errors": "In random cases without a gap, a second search, twice as hard and on another potential, changed the easiest direction's value by 0.03 eV on average (2% of the mean value), and by over 0.1 eV in 4 of 32, and the other direction's by 0.02 eV on average (1% of the mean value), and by over 0.1 eV in 3 of 32. In tests, mostly of metals' grain boundaries, a new search in a cell of about twice the area changed the easiest direction's value by 0.15 eV on average (8% of the mean value), and by over 0.1 eV in 7 of 12, and the other direction's by 0.13 eV on average (6% of the mean value), and by over 0.1 eV in 3 of 11. One ordered boundary or interface at 0 K isn't a real one, which is more disordered and has many routes.", "lab_check": "This sort missed its lab check, of activation energies in metals. Differences between guests in one metal were off by 0.41 eV, or 148% of their measured size. Differences between metals' self-diffusion were off by 0.50 eV, or 54% of their measured size. Most guests' measurements are of the triple product, which includes segregation, and were compared with the route's top over the guest in the perfect crystal. The median of three of our higher-energy boundaries stood for a polycrystal. Each was taken in its easiest direction, though a real polycrystal needs the harder ones too.", "clean_boundary": {"method": "r²SCAN", "crystal": "fcc", "sigma": 5, "disorientation_deg": 36.87, "energy_J_m2": 1.634, "excess_volume_A": 0.4, "work_of_separation_J_m2": 5.07, "roomiest_hole_radius_A": 2.25, "roomiest_hole_radius_in_the_bulk_A": 1.92, "repeat_in_coincidence_cells": 1, "found_by": "A search of 5,099 trials on interatomic potentials, ranked by the learned PET-MAD, varied the grains' slide, the boundary's number of atoms and its repeat, at the crystal's composition. r²SCAN relaxed the lowest candidates, and this is the lowest of those that ended soundly, or the simplest that ties with it."}, "in_the_perfect_crystal": [{"defect": "Au on a site", "searched": {"PET-MAD": {"starts": 5, "forms": 1}, "r²SCAN": {"forms": 1}}, "forms": [{"form": "A", "Au": {"neighbours_A": {"Ir": [2.76, 2.76, 2.76, 2.76, 2.76, 2.76, 2.76, 2.76, 2.76, 2.76, 2.76, 2.76]}, "next_atom_beyond_those_A": 3.83, "Voronoi_volume_A3": 14.9, "from_the_nearest_Ir_site_A": 0.0, "Bader_charge_e": -0.12}, "over_the_lowest_form_eV": {"r²SCAN": 0.0}}], "lowest_form_over_the_lowest_state_of_Au_here_eV": {"r²SCAN": 0.0, "PBEsol": 0.0, "RPBE": 0.0}}, {"defect": "Au in place of Ir, with one Ir vacancy", "searched": {"PET-MAD": {"starts": 20, "forms": 4, "paths": 8}, "r²SCAN": {"forms": 2, "paths": 2}}, "forms": [{"form": "A", "Au": {"neighbours_A": {"Ir": [2.7, 2.7, 2.71, 2.71, 2.75, 2.75, 2.81, 2.81, 2.81, 2.81, 2.89]}, "next_atom_beyond_those_A": 3.71, "Voronoi_volume_A3": 16.3, "from_the_nearest_Ir_site_A": 0.14, "Bader_charge_e": -0.12}, "emptiest_Ir_site_before_it_was_emptied": {"neighbours_A": {"Ir": [2.72, 2.72, 2.72, 2.72, 2.72, 2.72, 2.72, 2.72, 2.72, 2.72, 2.72, 2.72]}, "next_atom_beyond_those_A": 3.84, "Voronoi_volume_A3": 14.2}, "nearest_atom_to_that_site_now_A": 2.58, "Au_to_that_A": 2.58, "over_the_lowest_form_eV": {"r²SCAN": 0.0}}, {"form": "B", "Au": {"neighbours_A": {"Ir": [2.76, 2.76, 2.76, 2.76, 2.76, 2.76, 2.76, 2.77, 2.77, 2.77, 2.77, 2.78]}, "next_atom_beyond_those_A": 3.83, "Voronoi_volume_A3": 15.0, "from_the_nearest_Ir_site_A": 0.01, "Bader_charge_e": -0.13}, "emptiest_Ir_site_before_it_was_emptied": {"neighbours_A": {"Ir": [2.72, 2.72, 2.72, 2.72, 2.72, 2.72, 2.72, 2.72, 2.72, 2.72, 2.72, 2.72]}, "next_atom_beyond_those_A": 3.84, "Voronoi_volume_A3": 14.2}, "nearest_atom_to_that_site_now_A": 2.63, "Au_to_that_A": 4.7, "over_the_lowest_form_eV": {"r²SCAN": 0.26}}], "lowest_form_over_the_lowest_state_of_Au_here_eV": {"r²SCAN": 1.33, "PBEsol": 1.57, "RPBE": 1.25}, "main_hops": [{"hop": 1, "between_forms": ["A", "A"], "atoms_that_move_A": [["Au", 2.45]], "Au_at_the_top": {"neighbours_A": {"Ir": [2.52, 2.53, 2.53, 2.53, 3.0, 3.0, 3.0, 3.0]}, "next_atom_beyond_those_A": 3.58, "Voronoi_volume_A3": 18.4, "Bader_charge_e": -0.06}, "top_over_its_two_ends_eV": {"r²SCAN": [1.3, 1.3]}, "top_over_the_lowest_form_eV": {"r²SCAN": 1.3}}, {"hop": 2, "between_forms": ["A", "B"], "atoms_that_move_A": [["Ir", 2.6]], "Ir_at_the_top": {"neighbours_A": {"Ir": [2.48, 2.49, 2.49, 2.5, 2.9, 2.91, 2.92, 2.94]}, "next_atom_beyond_those_A": 3.48, "Voronoi_volume_A3": 17.8, "Bader_charge_e": 0.09}, "top_over_its_two_ends_eV": {"r²SCAN": [2.63, 2.37]}, "top_over_the_lowest_form_eV": {"r²SCAN": 2.63}}], "lowest_route_in_any_direction": {"hops_in_a_repeat": 7, "repeat_A": 2.72, "highest_hop": 2, "migration_barrier_eV": {"r²SCAN": 2.63, "PBEsol": 2.77, "RPBE": 2.47}}}, {"defect": "Au as an interstitial, or on a site beside an interstitial Ir atom", "not_calculated": "The learned potential put this defect's forms, and any routes that it found, over 1 eV above another's."}], "at_the_boundary": [{"defect": "Au on a site", "searched": {"PET-MAD": {"starts": 26, "forms": 10}, "r²SCAN": {"forms": 1}}, "forms": [{"form": "A", "Au": {"height_A": 0.03, "neighbours_A": {"Ir": [2.85, 2.86, 2.86, 2.87, 2.87, 2.87, 2.88, 2.88, 2.89, 2.89, 2.96, 2.96]}, "next_atom_beyond_those_A": 3.84, "Voronoi_volume_A3": 17.7, "from_the_nearest_Ir_site_A": 0.01, "Bader_charge_e": -0.1}, "over_the_lowest_form_eV": {"r²SCAN": 0.0}}], "lowest_form_over_the_lowest_state_of_Au_here_eV": {"r²SCAN": 0.0, "PBEsol": 0.0, "RPBE": 0.0}}, {"defect": "Au in place of Ir, with one Ir vacancy", "searched": {"PET-MAD": {"starts": 224, "forms": 239, "paths": 1091}, "r²SCAN": {"forms": 30, "paths": 15, "further_tops_looked_at": 26}}, "forms": [{"form": "A", "Au": {"height_A": 0.67, "neighbours_A": {"Ir": [2.75, 2.78, 2.79, 2.85, 2.85, 2.86, 2.95, 2.95, 3.09]}, "next_atom_beyond_those_A": 3.59, "Voronoi_volume_A3": 20.1, "from_the_nearest_Ir_site_A": 0.56, "Bader_charge_e": -0.06}, "emptiest_Ir_site_before_it_was_emptied": {"height_A": 1.17, "neighbours_A": {"Ir": [2.41, 2.62, 2.62, 2.62, 2.64, 2.69, 2.69, 2.83, 2.85, 2.85]}, "next_atom_beyond_those_A": 3.68, "Voronoi_volume_A3": 14.9}, "nearest_atom_to_that_site_now_A": 1.85, "Au_to_that_A": 1.85, "over_the_lowest_form_eV": {"r²SCAN": 0.0}}, {"form": "B", "Au": {"height_A": 0.12, "neighbours_A": {"Ir": [2.74, 2.77, 2.78, 2.84, 2.84, 2.9, 2.97, 2.97, 2.99, 2.99, 3.06]}, "next_atom_beyond_those_A": 3.79, "Voronoi_volume_A3": 18.5, "from_the_nearest_Ir_site_A": 0.17, "Bader_charge_e": -0.14}, "emptiest_Ir_site_before_it_was_emptied": {"height_A": 1.23, "neighbours_A": {"Ir": [2.41, 2.62, 2.62, 2.63, 2.64, 2.69, 2.69, 2.81, 2.87, 2.87]}, "next_atom_beyond_those_A": 3.68, "Voronoi_volume_A3": 15.0}, "nearest_atom_to_that_site_now_A": 2.26, "Au_to_that_A": 2.64, "over_the_lowest_form_eV": {"r²SCAN": 0.07}}, {"form": "C", "Au": {"height_A": 1.65, "neighbours_A": {"Ir": [2.72, 2.73, 2.75, 2.76, 2.78, 2.82, 2.85, 2.99, 3.01, 3.03]}, "next_atom_beyond_those_A": 3.43, "Voronoi_volume_A3": 18.3, "from_the_nearest_Ir_site_A": 0.31, "Bader_charge_e": -0.08}, "emptiest_Ir_site_before_it_was_emptied": {"height_A": 1.23, "neighbours_A": {"Ir": [2.41, 2.62, 2.62, 2.63, 2.64, 2.69, 2.69, 2.81, 2.87, 2.87]}, "next_atom_beyond_those_A": 3.68, "Voronoi_volume_A3": 15.0}, "nearest_atom_to_that_site_now_A": 2.22, "Au_to_that_A": 2.45, "over_the_lowest_form_eV": {"r²SCAN": 0.3}}, {"form": "D", "Au": {"height_A": 0.04, "neighbours_A": {"Ir": [2.82, 2.82, 2.83, 2.85, 2.87, 2.88, 2.88, 2.91, 2.91, 2.98, 3.03]}, "next_atom_beyond_those_A": 3.84, "Voronoi_volume_A3": 19.3, "from_the_nearest_Ir_site_A": 0.08, "Bader_charge_e": -0.1}, "emptiest_Ir_site_before_it_was_emptied": {"height_A": 1.84, "neighbours_A": {"Ir": [2.62, 2.69, 2.69, 2.74, 2.74, 2.74, 2.75, 2.77, 2.77, 2.8, 2.8]}, "next_atom_beyond_those_A": 3.74, "Voronoi_volume_A3": 15.5}, "nearest_atom_to_that_site_now_A": 2.6, "Au_to_that_A": 2.72, "over_the_lowest_form_eV": {"r²SCAN": 0.41}}, {"form": "E", "Au": {"height_A": 1.62, "neighbours_A": {"Ir": [2.71, 2.73, 2.74, 2.79, 2.8, 2.8, 2.82, 2.85, 2.86, 2.93, 2.97]}, "next_atom_beyond_those_A": 3.53, "Voronoi_volume_A3": 16.8, "from_the_nearest_Ir_site_A": 0.22, "Bader_charge_e": -0.12}, "emptiest_Ir_site_before_it_was_emptied": {"height_A": 1.23, "neighbours_A": {"Ir": [2.41, 2.62, 2.62, 2.63, 2.64, 2.69, 2.69, 2.81, 2.87, 2.87]}, "next_atom_beyond_those_A": 3.68, "Voronoi_volume_A3": 15.0}, "nearest_atom_to_that_site_now_A": 2.16, "Au_to_that_A": 3.84, "over_the_lowest_form_eV": {"r²SCAN": 0.69}}, {"form": "F", "Au": {"height_A": 1.6, "neighbours_A": {"Ir": [2.69, 2.71, 2.76, 2.79, 2.82, 2.84, 2.85, 2.88, 2.99, 2.99]}, "next_atom_beyond_those_A": 3.56, "Voronoi_volume_A3": 19.0, "from_the_nearest_Ir_site_A": 0.25, "Bader_charge_e": -0.08}, "emptiest_Ir_site_before_it_was_emptied": {"height_A": 0.02, "neighbours_A": {"Ir": [2.8, 2.8, 2.8, 2.8, 2.81, 2.83, 2.85, 2.85, 2.87, 2.87, 2.92, 2.94]}, "next_atom_beyond_those_A": 3.84, "Voronoi_volume_A3": 16.9}, "nearest_atom_to_that_site_now_A": 2.59, "Au_to_that_A": 2.59, "over_the_lowest_form_eV": {"r²SCAN": 0.87}}, {"form": "G", "Au": {"height_A": 1.23, "neighbours_A": {"Ir": [2.46, 2.65, 2.68, 2.69, 2.71, 2.73, 2.75, 2.8, 2.96, 2.99]}, "next_atom_beyond_those_A": 3.69, "Voronoi_volume_A3": 16.0, "from_the_nearest_Ir_site_A": 0.1, "Bader_charge_e": -0.16}, "emptiest_Ir_site_before_it_was_emptied": {"height_A": 1.17, "neighbours_A": {"Ir": [2.41, 2.62, 2.62, 2.62, 2.64, 2.69, 2.69, 2.83, 2.85, 2.85]}, "next_atom_beyond_those_A": 3.68, "Voronoi_volume_A3": 14.9}, "nearest_atom_to_that_site_now_A": 2.22, "Au_to_that_A": 4.55, "over_the_lowest_form_eV": {"r²SCAN": 0.96}}, {"form": "H", "Au": {"height_A": 1.2, "neighbours_A": {"Ir": [2.47, 2.67, 2.71, 2.71, 2.72, 2.73, 2.77, 2.83, 3.0, 3.01]}, "next_atom_beyond_those_A": 3.72, "Voronoi_volume_A3": 16.3, "from_the_nearest_Ir_site_A": 0.13, "Bader_charge_e": -0.17}, "emptiest_Ir_site_before_it_was_emptied": {"height_A": 1.84, "neighbours_A": {"Ir": [2.62, 2.69, 2.69, 2.74, 2.74, 2.74, 2.75, 2.77, 2.77, 2.8, 2.8]}, "next_atom_beyond_those_A": 3.74, "Voronoi_volume_A3": 15.5}, "nearest_atom_to_that_site_now_A": 2.5, "Au_to_that_A": 3.94, "over_the_lowest_form_eV": {"r²SCAN": 1.37}}, {"form": "I", "Au": {"height_A": 1.28, "neighbours_A": {"Ir": [2.48, 2.62, 2.63, 2.67, 2.68, 2.7, 2.77, 2.88, 2.88, 2.96]}, "next_atom_beyond_those_A": 3.64, "Voronoi_volume_A3": 15.5, "from_the_nearest_Ir_site_A": 0.11, "Bader_charge_e": -0.19}, "emptiest_Ir_site_before_it_was_emptied": {"height_A": 1.23, "neighbours_A": {"Ir": [2.41, 2.62, 2.62, 2.63, 2.64, 2.69, 2.69, 2.81, 2.87, 2.87]}, "next_atom_beyond_those_A": 3.68, "Voronoi_volume_A3": 15.0}, "nearest_atom_to_that_site_now_A": 1.81, "Au_to_that_A": 3.94, "host_atoms_well_off_their_sites": 1, "over_the_lowest_form_eV": {"r²SCAN": 1.74}}], "lowest_form_over_the_lowest_state_of_Au_here_eV": {"r²SCAN": 1.17, "PBEsol": 1.23, "RPBE": 1.05}, "main_hops": [{"hop": 1, "between_forms": ["D", "F"], "atoms_that_move_A": [["Au", 2.51]], "Au_at_the_top": {"height_A": 0.82, "neighbours_A": {"Ir": [2.6, 2.65, 2.77, 2.82, 2.84, 3.07, 3.09, 3.22]}, "next_atom_beyond_those_A": 3.3, "Voronoi_volume_A3": 20.7, "Bader_charge_e": -0.05}, "top_over_its_two_ends_eV": {"r²SCAN": [0.7, 0.24]}, "top_over_the_lowest_form_eV": {"r²SCAN": 1.11}}, {"hop": 2, "between_forms": ["I", "C"], "atoms_that_move_A": [["Au", 2.48], ["Ir", 1.89]], "Au_at_the_top": {"height_A": 1.28, "neighbours_A": {"Ir": [2.49, 2.59, 2.68, 2.68, 2.7, 2.75, 2.81, 2.87, 3.05, 3.12]}, "next_atom_beyond_those_A": 3.57, "Voronoi_volume_A3": 16.3, "Bader_charge_e": -0.16}, "top_over_its_two_ends_eV": {"r²SCAN": [0.03, 1.47]}, "top_over_the_lowest_form_eV": {"r²SCAN": 1.77}}, {"hop": 3, "between_forms": ["F", "E"], "atoms_that_move_A": [["Ir", 2.72]], "Ir_at_the_top": {"height_A": 0.82, "neighbours_A": {"Ir": [2.35, 2.43, 2.45]}, "next_atom_beyond_those_A": 2.78, "Voronoi_volume_A3": 19.6, "Bader_charge_e": 0.07}, "top_over_its_two_ends_eV": {"r²SCAN": [1.1, 1.29]}, "top_over_the_lowest_form_eV": {"r²SCAN": 1.98}}, {"hop": 4, "between_forms": ["G", "H"], "atoms_that_move_A": [["Ir", 2.74]], "Ir_at_the_top": {"height_A": 1.13, "neighbours_A": {"Ir": [2.46, 2.55, 2.58, 2.59, 2.77, 2.86]}, "next_atom_beyond_those_A": 3.14, "Voronoi_volume_A3": 18.7, "Bader_charge_e": 0.04}, "top_over_its_two_ends_eV": {"r²SCAN": [1.24, 0.82]}, "top_over_the_lowest_form_eV": {"r²SCAN": 2.19}}], "lowest_route_along_[001]": {"hops_in_a_repeat": 10, "repeat_A": {"[001]": 3.85, "[1-20]": 0.0}, "highest_hop": 3, "migration_barrier_eV": {"r²SCAN": 1.98, "PBEsol": 2.22, "RPBE": 1.86}}, "lowest_route_along_[1-20]": {"hops_in_a_repeat": 15, "repeat_A": {"[001]": 1.92, "[1-20]": 4.3}, "highest_hop": 4, "migration_barrier_eV": {"r²SCAN": 2.19, "PBEsol": 2.25, "RPBE": 2.07}}}, {"defect": "Au as an interstitial, or on a site beside an interstitial Ir atom", "searched": {"PET-MAD": {"starts": 156, "forms": 46, "paths": 1955}, "r²SCAN": {"forms": 16, "paths": 12, "further_tops_looked_at": 26}}, "forms": [{"form": "A", "Au": {"height_A": 0.04, "neighbours_A": {"Ir": [2.77, 2.77, 2.79, 2.85, 2.88, 2.89, 2.94, 2.96, 2.97, 2.98, 3.06, 3.06, 3.09]}, "next_atom_beyond_those_A": 3.75, "Voronoi_volume_A3": 17.7, "from_the_nearest_Ir_site_A": 0.14, "Bader_charge_e": -0.07}, "Ir_atom_farthest_off_a_site": {"height_A": 0.06, "neighbours_A": {"Ir": [2.39, 2.4, 2.53, 2.54, 2.55, 2.55, 2.61, 2.75], "Au": [2.77]}, "next_atom_beyond_those_A": 3.17, "Voronoi_volume_A3": 13.2, "from_the_nearest_Ir_site_A": 2.11}, "Au_to_that_A": 2.77, "host_atoms_well_off_their_sites": 1, "over_the_lowest_form_eV": {"r²SCAN": 0.0}}, {"form": "B", "Au": {"height_A": 1.2, "neighbours_A": {"Ir": [2.54, 2.55, 2.58, 2.65, 2.69, 2.71, 2.84, 2.85, 2.98, 3.09, 3.18]}, "next_atom_beyond_those_A": 3.56, "Voronoi_volume_A3": 15.7, "from_the_nearest_Ir_site_A": 0.27, "Bader_charge_e": -0.15}, "Ir_atom_farthest_off_a_site": {"height_A": 0.04, "neighbours_A": {"Ir": [2.37, 2.43, 2.54, 2.54, 2.54, 2.62, 2.75, 2.77], "Au": [2.58]}, "next_atom_beyond_those_A": 3.13, "Voronoi_volume_A3": 13.2, "from_the_nearest_Ir_site_A": 2.07}, "Au_to_that_A": 2.58, "host_atoms_well_off_their_sites": 1, "over_the_lowest_form_eV": {"r²SCAN": 0.76}}, {"form": "C", "Au": {"height_A": 0.04, "neighbours_A": {"Ir": [2.44, 2.45, 2.57, 2.57, 2.58, 2.58, 2.73, 2.78, 2.78]}, "next_atom_beyond_those_A": 3.2, "Voronoi_volume_A3": 13.9, "from_the_nearest_Ir_site_A": 2.09, "Bader_charge_e": -0.26}, "over_the_lowest_form_eV": {"r²SCAN": 1.07}}, {"form": "D", "Au": {"height_A": 1.15, "neighbours_A": {"Ir": [2.5, 2.71, 2.73, 2.73, 2.74, 2.74, 2.74, 2.88, 2.9, 2.98]}, "next_atom_beyond_those_A": 3.63, "Voronoi_volume_A3": 16.5, "from_the_nearest_Ir_site_A": 0.06, "Bader_charge_e": -0.16}, "Ir_atom_farthest_off_a_site": {"height_A": 0.01, "neighbours_A": {"Ir": [2.29, 2.39, 2.4, 2.54, 2.55, 2.79, 2.88, 2.9]}, "next_atom_beyond_those_A": 3.31, "Voronoi_volume_A3": 14.9, "from_the_nearest_Ir_site_A": 1.27}, "Au_to_that_A": 3.63, "host_atoms_well_off_their_sites": 2, "over_the_lowest_form_eV": {"r²SCAN": 1.63}}], "lowest_form_over_the_lowest_state_of_Au_here_eV": {"r²SCAN": 1.93, "PBEsol": 1.94, "RPBE": 1.72}, "main_hops": [{"hop": 1, "between_forms": ["B", "C"], "atoms_that_move_A": [["Ir", 2.29], ["Au", 2.23]], "Au_at_the_top": {"height_A": 0.33, "neighbours_A": {"Ir": [2.45, 2.52, 2.59, 2.6, 2.65, 2.67, 2.73, 2.86, 2.88]}, "next_atom_beyond_those_A": 3.21, "Voronoi_volume_A3": 14.9, "Bader_charge_e": -0.19}, "top_over_its_two_ends_eV": {"r²SCAN": [0.99, 0.68]}, "top_over_the_lowest_form_eV": {"r²SCAN": 1.75}}, {"hop": 2, "between_forms": ["D", "one that isn't listed"], "atoms_that_move_A": [["Ir", 1.47], ["Ir", 1.02], ["Ir", 0.96]], "Ir_at_the_top": {"height_A": 0.0, "neighbours_A": {"Ir": [2.36, 2.38, 2.48, 2.51, 2.55, 2.55]}, "next_atom_beyond_those_A": 3.12, "Voronoi_volume_A3": 14.6, "Bader_charge_e": -0.01}, "top_over_the_lowest_form_eV": {"r²SCAN": 1.77}}, {"hop": 3, "between_forms": ["B", "D"], "atoms_that_move_A": [["Ir", 1.71], ["Ir", 0.99]], "Ir_at_the_top": {"height_A": 0.01, "neighbours_A": {"Ir": [2.35, 2.38, 2.5, 2.56, 2.71, 2.72, 2.77, 2.89, 2.96], "Au": [2.81]}, "next_atom_beyond_those_A": 3.34, "Voronoi_volume_A3": 13.9, "Bader_charge_e": -0.07}, "top_over_its_two_ends_eV": {"r²SCAN": [1.1, 0.23]}, "top_over_the_lowest_form_eV": {"r²SCAN": 1.86}}, {"hop": 4, "between_forms": ["C", "A"], "atoms_that_move_A": [["Ir", 2.51], ["Au", 2.45]], "Au_at_the_top": {"height_A": 0.04, "neighbours_A": {"Ir": [2.46, 2.5, 2.5, 2.57, 2.57, 2.86, 2.87, 2.87, 2.88]}, "next_atom_beyond_those_A": 3.48, "Voronoi_volume_A3": 15.6, "Bader_charge_e": -0.14}, "top_over_its_two_ends_eV": {"r²SCAN": [1.56, 2.63]}, "top_over_the_lowest_form_eV": {"r²SCAN": 2.63}}], "lowest_route_along_[001]": {"hops_in_a_repeat": 6, "repeat_A": {"[001]": 3.84, "[1-20]": 0.0}, "highest_hop": 3, "migration_barrier_eV": {"r²SCAN": 1.86, "PBEsol": 1.83, "RPBE": 1.72}}, "lowest_route_along_[1-20]": {"hops_in_a_repeat": 2, "repeat_A": {"[001]": 1.92, "[1-20]": 4.3}, "highest_hop": 4, "migration_barrier_eV": {"r²SCAN": 2.63, "PBEsol": 2.67, "RPBE": 2.46}}}], "result": {"in the perfect crystal": {"carried_in_r²SCAN_by": "Au in place of Ir, with one Ir vacancy", "activation_energy_eV": {"r²SCAN": 3.96, "PBEsol": 4.34, "RPBE": 3.72}}, "along [001]": {"carried_in_r²SCAN_by": "Au in place of Ir, with one Ir vacancy", "activation_energy_eV": {"r²SCAN": 3.15, "PBEsol": 3.46, "RPBE": 2.92}}, "along [1-20]": {"carried_in_r²SCAN_by": "Au in place of Ir, with one Ir vacancy", "activation_energy_eV": {"r²SCAN": 3.37, "PBEsol": 3.48, "RPBE": 3.12}}, "segregation_energy_eV_negative_if_bound": {"r²SCAN": -1.06, "PBEsol": -1.02, "RPBE": -1.02}, "easiest_top_over_the_lowest_state_in_the_perfect_crystal_eV": {"r²SCAN": 2.09, "PBEsol": 2.44, "RPBE": 1.89}, "easiest_direction_less_the_perfect_crystal_eV": {"r²SCAN": -0.81, "PBEsol": -0.88, "RPBE": -0.81}, "agreement": "The methods agree on the sign. In r²SCAN, PBEsol and RPBE the activation energy is lower along the boundary. They span 0.07 eV, or 8% of the largest.", "with_the_segregation_energy_counted": {"about": "That difference plus the segregation energy is the change in the activation energy of the flux of Au, while it's dilute and in equilibrium with the perfect crystal. A strongly bound one soon fills its sites, and then gains less.", "easiest_direction_less_the_perfect_crystal_eV": {"r²SCAN": -1.87, "PBEsol": -1.9, "RPBE": -1.83}, "agreement": "The methods agree on the sign. In r²SCAN, PBEsol and RPBE that flux has a lower activation energy along the boundary. They span 0.07 eV, or 4% of the largest."}, "log10_rates": {"about": "The common logarithm of (kT/h) exp(−E/kT), per second, with that activation energy as E. The prefactor is assumed, and entropies and correlation are left out, so it may be off by a few powers of ten.", "at_100_C": {"easiest direction": {"r²SCAN": -29.7, "PBEsol": -33.8, "RPBE": -26.5, "spread": 7.3}, "perfect crystal": {"r²SCAN": -40.6, "PBEsol": -45.7, "RPBE": -37.4, "spread": 8.3}}, "at_400_C": {"easiest direction": {"r²SCAN": -10.4, "PBEsol": -12.8, "RPBE": -8.7, "spread": 4.1}, "perfect crystal": {"r²SCAN": -16.5, "PBEsol": -19.3, "RPBE": -14.7, "spread": 4.6}}}}, "structures": {"of": "Au in place of Ir, with one Ir vacancy, at the boundary, relaxed in r²SCAN", "cell_A": [[9.6125, 4.2988, 0.0], [0.0, 8.5976, 0.0], [0.0, 0.0, 26.6006]], "boundary_at_z_A": 13.3, "symbols": "Ir Ir Ir Ir Ir Ir Ir Ir Ir Ir Ir Ir Ir Ir Ir Ir Ir Ir Ir Ir Ir Ir Ir Ir Ir Ir Ir Ir Ir Ir Ir Ir Ir Ir Ir Ir Ir Ir Ir Ir Ir Ir Ir Ir Ir Ir Ir Ir Ir Ir Ir Ir Ir Ir Ir Ir Ir Ir Ir Ir Ir Ir Ir Ir Ir Ir Ir Ir Ir Ir Ir Ir Ir Ir Ir Ir Ir Ir Ir Ir Ir Ir Ir Ir Ir Ir Ir Ir Ir Ir Ir Ir Ir Ir Ir Ir Ir Ir Ir Ir Ir Ir Ir Ir Ir Ir Ir Ir Ir Ir Ir Ir Ir Ir Ir Ir Ir Ir Ir Ir Ir Ir Ir Ir Ir Ir Ir Ir Ir Ir Ir Ir Ir Ir Ir Ir Ir Ir Ir Ir Ir Ir Ir Ir Ir Ir Ir Ir Au", "lowest_form_A": [[3.84, 0.48, 1.17], [3.84, 3.02, 1.84], [3.84, 3.0, 24.7], [3.84, 0.45, 25.37], [1.92, 2.21, 26.58], [5.77, 4.78, 1.17], [5.77, 7.32, 1.84], [5.77, 7.3, 24.7], [5.77, 4.75, 25.37], [3.84, 6.51, 26.58], [7.69, 9.08, 1.17], [7.69, 11.62, 1.84], [7.69, 11.59, 24.7], [7.69, 9.05, 25.37], [5.77, 10.81, 26.58], [9.61, 4.78, 1.17], [9.61, 7.32, 1.84], [9.61, 7.3, 24.7], [9.61, 4.75, 25.37], [7.69, 6.51, 26.58], [11.54, 9.08, 1.17], [11.54, 11.62, 1.84], [11.54, 11.59, 24.7], [11.54, 9.05, 25.37], [9.61, 10.81, 26.58], [1.92, 1.3, 2.76], [1.92, 3.86, 3.65], [3.84, 2.16, 4.46], [1.92, 0.44, 5.34], [1.92, 3.02, 6.25], [3.84, 1.32, 7.02], [3.84, 3.9, 7.95], [1.92, 2.19, 8.84], [3.84, 0.48, 9.61], [3.83, 3.03, 10.54], [1.92, 1.31, 11.41], [3.89, 2.05, 13.3], [1.92, 1.29, 15.15], [3.79, 3.01, 15.96], [3.84, 0.45, 16.93], [1.92, 2.16, 17.7], [3.84, 3.86, 18.59], [3.84, 1.28, 19.51], [1.92, 3.0, 20.28], [1.92, 0.41, 21.2], [3.84, 2.13, 22.08], [1.92, 3.83, 22.89], [1.92, 1.27, 23.78], [3.84, 5.6, 2.76], [3.84, 8.16, 3.65], [5.77, 6.46, 4.46], [3.85, 4.74, 5.34], [3.85, 7.32, 6.25], [5.78, 5.62, 7.04], [5.76, 8.2, 7.92], [3.84, 6.47, 8.82], [5.77, 4.77, 9.61], [5.76, 7.33, 10.5], [3.86, 5.62, 11.43], [3.86, 8.17, 12.07], [5.79, 6.4, 13.28], [3.86, 8.13, 14.48], [3.86, 5.58, 15.14], [5.77, 7.3, 16.04], [5.77, 4.73, 16.93], [3.84, 6.43, 17.73], [5.77, 8.16, 18.62], [5.78, 5.58, 19.5], [3.85, 7.28, 20.29], [3.85, 4.71, 21.2], [5.77, 6.43, 22.08], [3.84, 8.13, 22.89], [3.84, 5.57, 23.78], [5.77, 9.9, 2.75], [5.77, 12.46, 3.65], [7.69, 10.76, 4.46], [5.76, 9.04, 5.34], [5.76, 11.62, 6.24], [7.68, 9.92, 7.04], [7.69, 12.5, 7.92], [5.75, 10.78, 8.8], [7.69, 9.07, 9.61], [7.69, 11.63, 10.5], [5.77, 9.91, 11.42], [5.77, 12.45, 12.07], [7.67, 10.7, 13.27], [5.75, 12.41, 14.47], [5.77, 9.88, 15.14], [7.69, 11.6, 16.04], [7.68, 9.03, 16.93], [5.76, 10.74, 17.74], [7.69, 12.46, 18.62], [7.68, 9.88, 19.5], [5.76, 11.59, 20.3], [5.76, 9.01, 21.2], [7.69, 10.73, 22.08], [5.77, 12.43, 22.89], [5.77, 9.88, 23.78], [7.69, 5.6, 2.75], [7.69, 8.16, 3.65], [9.61, 6.46, 4.46], [7.69, 4.74, 5.34], [7.69, 7.32, 6.24], [9.61, 5.61, 7.02], [9.62, 8.2, 7.94], [7.7, 6.48, 8.8], [9.62, 4.78, 9.61], [9.63, 7.33, 10.54], [7.68, 5.61, 11.42], [7.69, 8.15, 12.07], [9.56, 6.35, 13.3], [7.71, 8.11, 14.48], [7.69, 5.58, 15.14], [9.66, 7.31, 15.96], [9.62, 4.75, 16.93], [7.7, 6.44, 17.74], [9.62, 8.16, 18.59], [9.62, 5.58, 19.51], [7.7, 7.29, 20.3], [7.69, 4.71, 21.2], [9.61, 6.43, 22.08], [7.69, 8.13, 22.89], [7.69, 5.58, 23.78], [9.61, 9.9, 2.76], [9.61, 12.46, 3.65], [11.54, 10.75, 4.49], [9.61, 9.03, 5.34], [9.61, 11.62, 6.25], [11.54, 9.91, 7.06], [11.54, 12.5, 7.93], [9.62, 10.77, 8.82], [11.54, 9.07, 9.66], [11.53, 11.62, 10.53], [9.59, 9.91, 11.43], [9.6, 12.47, 12.07], [11.54, 10.86, 13.31], [9.6, 12.43, 14.48], [9.59, 9.88, 15.13], [11.54, 11.58, 16.01], [11.54, 9.02, 16.84], [9.62, 10.73, 17.73], [11.54, 12.46, 18.61], [11.54, 9.87, 19.48], [9.61, 11.58, 20.29], [9.61, 9.01, 21.2], [11.54, 10.72, 22.05], [9.61, 12.43, 22.89], [9.61, 9.87, 23.78], [1.92, 3.9, 12.63]], "top_of_the_easiest_route_A": [[3.84, 0.48, 1.17], [3.84, 3.02, 1.84], [3.84, 3.0, 24.7], [3.84, 0.45, 25.37], [1.92, 2.21, 26.58], [5.77, 4.78, 1.17], [5.77, 7.32, 1.84], [5.77, 7.3, 24.7], [5.77, 4.75, 25.37], [3.84, 6.51, 26.58], [7.69, 9.08, 1.17], [7.69, 11.62, 1.84], [7.69, 11.59, 24.7], [7.69, 9.05, 25.37], [5.77, 10.81, 26.58], [9.61, 4.78, 1.17], [9.61, 7.32, 1.84], [9.61, 7.3, 24.7], [9.61, 4.75, 25.37], [7.69, 6.51, 26.58], [11.54, 9.08, 1.17], [11.54, 11.62, 1.84], [11.54, 11.59, 24.7], [11.54, 9.05, 25.37], [9.61, 10.81, 26.58], [1.92, 1.31, 2.76], [1.92, 3.87, 3.64], [3.84, 2.17, 4.47], [1.92, 0.46, 5.34], [1.92, 3.05, 6.22], [3.84, 1.35, 7.05], [3.84, 3.93, 7.91], [1.91, 2.22, 8.78], [3.85, 0.51, 9.71], [3.84, 3.08, 10.55], [1.79, 1.38, 11.34], [1.86, 3.9, 12.07], [1.9, 3.89, 14.44], [3.85, 2.97, 16.04], [3.86, 0.38, 16.88], [1.92, 2.1, 17.76], [3.85, 3.83, 18.64], [3.85, 1.24, 19.49], [1.92, 2.96, 20.31], [1.92, 0.39, 21.2], [3.85, 2.11, 22.08], [1.92, 3.81, 22.88], [1.92, 1.26, 23.79], [3.84, 5.6, 2.76], [3.84, 8.17, 3.65], [5.76, 6.48, 4.46], [3.84, 4.76, 5.34], [3.84, 7.35, 6.25], [5.76, 5.64, 7.01], [5.74, 8.23, 7.95], [3.84, 6.52, 8.85], [5.74, 4.81, 9.6], [5.73, 7.36, 10.57], [3.84, 5.61, 11.41], [3.86, 9.33, 12.48], [5.8, 6.34, 13.32], [3.91, 7.93, 14.37], [3.87, 5.47, 15.12], [5.78, 7.23, 16.02], [5.76, 4.68, 16.94], [3.85, 6.4, 17.74], [5.76, 8.12, 18.61], [5.77, 5.55, 19.52], [3.85, 7.26, 20.3], [3.85, 4.68, 21.2], [5.77, 6.41, 22.08], [3.85, 8.12, 22.89], [3.84, 5.56, 23.78], [5.77, 9.9, 2.76], [5.77, 12.47, 3.64], [7.69, 10.78, 4.46], [5.77, 9.06, 5.34], [5.76, 11.64, 6.22], [7.7, 9.95, 7.03], [7.68, 12.53, 7.91], [5.77, 10.82, 8.78], [7.68, 9.12, 9.59], [7.71, 11.69, 10.46], [5.92, 9.98, 11.36], [5.81, 12.52, 12.08], [7.7, 10.66, 13.33], [5.79, 12.35, 14.46], [5.75, 9.83, 15.12], [7.69, 11.54, 16.06], [7.7, 8.98, 16.94], [5.77, 10.68, 17.74], [7.7, 12.42, 18.62], [7.69, 9.85, 19.53], [5.78, 11.56, 20.3], [5.77, 8.98, 21.21], [7.69, 10.71, 22.08], [5.77, 12.42, 22.89], [5.77, 9.86, 23.78], [7.69, 5.61, 2.75], [7.69, 8.18, 3.65], [9.61, 6.48, 4.46], [7.69, 4.76, 5.33], [7.68, 7.36, 6.23], [9.6, 5.65, 7.02], [9.61, 8.23, 7.91], [7.66, 6.52, 8.78], [9.62, 4.82, 9.58], [9.58, 7.37, 10.46], [7.68, 5.64, 11.39], [7.69, 8.18, 12.06], [9.53, 6.46, 13.2], [7.7, 8.06, 14.48], [7.73, 5.53, 15.15], [9.63, 7.24, 16.04], [9.61, 4.68, 16.94], [7.7, 6.39, 17.76], [9.61, 8.12, 18.62], [9.62, 5.55, 19.52], [7.69, 7.26, 20.3], [7.69, 4.68, 21.21], [9.61, 6.41, 22.09], [7.69, 8.12, 22.89], [7.69, 5.57, 23.79], [9.61, 9.91, 2.75], [9.61, 12.47, 3.65], [11.54, 10.78, 4.46], [9.61, 9.06, 5.33], [9.62, 11.65, 6.24], [11.53, 9.94, 7.02], [11.56, 12.53, 7.95], [9.64, 10.82, 8.79], [11.55, 9.11, 9.6], [11.57, 11.65, 10.59], [9.6, 9.96, 11.4], [9.61, 12.51, 12.08], [11.53, 10.66, 13.31], [9.57, 12.32, 14.47], [9.59, 9.83, 15.17], [11.55, 11.52, 16.0], [11.54, 8.98, 16.95], [9.62, 10.7, 17.76], [11.54, 12.42, 18.6], [11.53, 9.85, 19.53], [9.62, 11.56, 20.31], [9.61, 8.98, 21.21], [11.54, 10.71, 22.08], [9.61, 12.42, 22.89], [9.61, 9.86, 23.79], [2.02, 1.24, 14.83]]}, "run_times": ["search for forms and paths on the learned potential PET-MAD, 29 runs (107 to 151 atoms): 2 to 3,049 s each on 8 vCPUs (AMD EPYC, Intel Xeon).", "search for forms and paths on the learned potential PET-MAD, 2 runs (149 to 151 atoms): 4,929 to 7,478 s each on 16 vCPUs (AMD EPYC).", "force constants on the learned potential PET-MAD, from which DFT's optimiser starts, 28 runs (149 to 151 atoms): 49 to 237 s each on 8 vCPUs (AMD EPYC, Intel Xeon).", "r²SCAN relaxations of forms, paths and saddles in the DFT code, 35 runs (149 to 151 atoms): 15 to 186 s each on one H100.", "r²SCAN single point, with a search for lower electronic states, in the DFT code, 27 runs (107 to 151 atoms): 41 to 92 s each on one H100.", "PBEsol stresses of the perfect crystal, for its lattice, in the DFT code (1 atoms): 5 s on 16 vCPUs (AMD EPYC).", "PBEsol single point, with a search for lower electronic states, in the DFT code, 7 runs (149 to 151 atoms): 23 to 34 s each on one H100.", "RPBE stresses of the perfect crystal, for its lattice, in the DFT code (1 atoms): 5 s on 16 vCPUs (AMD EPYC).", "RPBE single point, with a search for lower electronic states, in the DFT code, 7 runs (149 to 151 atoms): 26 to 34 s each on one H100.", "r²SCAN single point, with a search for lower electronic states, in the DFT code, 2 runs (108 to 150 atoms): 49 to 64 s each on one H200.", "PBEsol single point, with a search for lower electronic states, in the DFT code (150 atoms): 23 s on one H200.", "RPBE single point, with a search for lower electronic states, in the DFT code (150 atoms): 28 s on one H200.", "r²SCAN relaxations of forms, paths and saddles in the DFT code, 5 runs (107 to 108 atoms): 367 to 997 s each on 8 vCPUs (AMD EPYC 9755).", "PBEsol single point, with a search for lower electronic states, in the DFT code, 4 runs (107 to 108 atoms): 212 to 234 s each on 8 vCPUs (AMD EPYC, AMD EPYC 9755).", "RPBE single point, with a search for lower electronic states, in the DFT code, 4 runs (107 to 108 atoms): 230 to 609 s each on 8 vCPUs (AMD EPYC, AMD EPYC 9755)."]}